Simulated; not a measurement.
{"formula": "C24H28N2", "space_group": "P-1", "property": "Bader charges", "method": {"name": "r²SCAN+rVV10, with Bader's analysis of the density", "program": "our DFT code", "known_error": "In our tests on over 100 crystals, our DFT code's and VASP's mean charges of an element differed by 0.01 e in the median, and by about 0.3 e at most, in perchlorates, where our DFT code's match a calculation with all the electrons."}, "notes": ["Sites are numbered by element in the order of the structure's list, and are given only where an element's atoms differ by 0.05 e or more.", "A Bader charge is not an oxidation state: in a salt it's usually smaller, and in an alloy it also counts how the atoms share the space.", "Our own script averages the atoms' charges, and gives any maximum of the density on a bond between two like atoms of a non-metal or metalloid to those atoms."], "caution": "The crystal's structure or ground state is in some doubt; see the notes after the results.", "values": {"mean_charges_e": {"C": 0.08, "H": 0.01, "N": -1.2}, "charges_of_unlike_sites_e": {"C1": 0.02, "C2": 0.02, "C3": 0.38, "C4": -0.05, "C5": -0.05, "C6": 0.02, "C7": -0.05, "C8": -0.02, "C9": 0.42, "C10": -0.05, "C11": 0.38, "C12": -0.02, "H1": -0.01, "H2": 0.0, "H3": 0.01, "H4": 0.02, "H5": 0.05, "H6": 0.06, "H7": -0.01, "H8": -0.03, "H9": -0.01, "H10": 0.05, "H11": 0.01, "H12": 0.05, "H13": 0.02, "H14": -0.02}, "mean_basin_volumes_Å3": {"C": 9.4, "H": 7.0, "N": 10.1}}, "structure": {"cell": {"a": 7.169, "b": 7.777, "c": 9.032, "alpha": 105.38, "beta": 106.1, "gamma": 99.9}, "sites": [["C", "2i", 0.011, 0.3017, 0.2163], ["C", "2i", 0.1107, 0.5093, 0.2865], ["C", "2i", 0.171, 0.1951, 0.2285], ["C", "2i", 0.2148, 0.1244, 0.6506], ["C", "2i", 0.2536, 0.1706, 0.815], ["C", "2i", 0.2601, 0.5644, 0.2043], ["C", "2i", 0.2959, 0.9892, 0.5712], ["C", "2i", 0.3789, 0.0885, 0.9106], ["C", "2i", 0.4067, 0.1276, 0.078], ["C", "2i", 0.4201, 0.9093, 0.6591], ["C", "2i", 0.4109, 0.4479, 0.2115], ["C", "2i", 0.4701, 0.9577, 0.8313], ["H", "2i", -0.0031, 0.5868, 0.2742], ["H", "2i", 0.084, 0.7368, 0.9119], ["H", "2i", 0.0861, 0.7376, 0.7172], ["H", "2i", 0.1026, 0.0462, 0.1715], ["H", "2i", 0.1179, 0.1876, 0.5794], ["H", "2i", 0.1864, 0.2685, 0.8769], ["H", "2i", 0.1904, 0.5464, 0.4181], ["H", "2i", 0.2492, 0.2218, 0.3596], ["H", "2i", 0.1784, 0.5429, 0.0759], ["H", "2i", 0.258, 0.9478, 0.4398], ["H", "2i", 0.3413, 0.7109, 0.2615], ["H", "2i", 0.4786, 0.8044, 0.5963], ["H", "2i", 0.4938, 0.5243, 0.8597], ["H", "2i", 0.5125, 0.4871, 0.3396], ["N", "2i", 0.3068, 0.252, 0.1467]], "relaxed_in": "r²SCAN+rVV10", "starting_structure": "a measured one from the Crystallography Open Database"}, "ground_state": {"method": "r²SCAN+rVV10", "program": "our DFT code", "energy_above_hull_meV_per_atom": 133, "magnetic_order": "none"}, "notes_on_the_results": {"notes": ["The basins leave out 2% of the cell, where the density is under 0.001 electrons per bohr³.", "The remaining notes are on the crystal's structure and ground state.", "Its volume ends 5% smaller than in the measured structure from which it began. The calculation leaves out thermal and zero-point expansion.", "In our tests on crystals of molecules, so narrow a gap in r²SCAN+rVV10 was typically 25 to 40% narrower than HSE06's, which may itself be too narrow."]}, "run_times": {"this_property": ["Our DFT code, r²SCAN+rVV10 single point with Bader charges (54 atoms, 96 k-points): 17 s on 16 vCPUs (AMD EPYC)."]}}